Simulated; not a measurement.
{"formula": "PuWB4", "space_group": "Pbam", "property": "Bader charges", "method": {"name": "r²SCAN, with Bader's analysis of the density", "program": "our DFT code", "known_error": "In our tests on over 100 crystals, our DFT code's and VASP's mean charges of an element differed by 0.01 e in the median, and by about 0.3 e at most, in perchlorates, where our DFT code's match a calculation with all the electrons."}, "notes": ["Sites are numbered by element in the order of the structure's list, and are given only where an element's atoms differ by 0.05 e or more.", "A Bader charge is not an oxidation state: in a salt it's usually smaller, and in an alloy it also counts how the atoms share the space.", "Our own script averages the atoms' charges, and gives any maximum of the density on a bond between two like atoms of a non-metal or metalloid to those atoms.", "Electrons between the atoms, as in an electride, count as an atom's unless the density has a maximum there.", "The values leave out spin–orbit coupling.", "The remaining notes are on the crystal's structure and ground state.", "A partly filled 5f shell has several states in r²SCAN, and a calculation can end in one that is up to 0.1 eV per atom above the lowest, with another gap and another ranking of the magnetic orders. In our tests, r²SCAN's volumes for metals with moments on plutonium ran from 6% too small to 10% too large.", "The ground state's moments on plutonium are the spins alone, without the orbital moments that spin–orbit coupling brings. The real moments on plutonium, and their order, may be quite different, and in many such metals they vanish.", "DFT can miss strong correlation in the 5f bands of plutonium, so the real states at the Fermi level may be quite different.", "r²SCAN can give a metal moments that are too large, or that the real one lacks, and can choose the wrong order."], "structure": {"cell": {"a": 6.051, "b": 11.676, "c": 3.637}, "sites": [["Pu", "4g", 0.1223, 0.1507, 0], ["W", "4g", 0.132, 0.4151, 0], ["B", "4h", 0.025, 0.6922, 0.5], ["B", "4h", 0.1141, 0.5473, 0.5], ["B", "4h", 0.1344, 0.9686, 0.5], ["B", "4h", 0.2133, 0.8137, 0.5]], "relaxed_in": "r²SCAN", "starting_structure": "a calculated one from the Materials Project"}, "values": {"mean_charges_e": {"Pu": 1.49, "W": 0.85, "B": -0.59}, "charges_of_unlike_sites_e": {"B1": -0.55, "B2": -0.64, "B3": -0.53, "B4": -0.61}, "mean_basin_volumes_Å3": {"Pu": 16.9, "W": 13.3, "B": 8.5}}, "ground_state": {"method": "r²SCAN", "program": "our DFT code", "energy_above_hull_meV_per_atom": 0, "magnetic_order": "antiferromagnetic"}, "run_times": {"this_property": ["Our DFT code, r²SCAN single point with Bader charges (24 atoms, 360 k-points, spin-polarised): 8.4 min on 16 vCPUs (AMD EPYC)."]}}